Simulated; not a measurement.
{"material": "amorphous SiO₂/largely crystalline HfO₂ with an oxide layer of 50% Be and 50% P, at 3.6×10¹⁴ cations/cm²", "family": "thinner and thicker dipole layers between amorphous silica and largely crystalline hafnia", "design": {"dopant": "P", "codopant": "Be", "share": 50, "cations": 4}, "added_cations_1e14_per_cm2": {"Be": 1.81, "P": 1.81}, "method": "Learned potentials made this structure. NEP89 quenched the two films, and PET-MAD relaxed them, and then, with every mass set to 25 u, melted the middle of the stack at 5000 K, held it at 3200 K for 4.5 ps, cooled it to 1400 K in 9 ps and then to 100 K, and relaxed it. r²SCAN at 500 eV (PAW, Γ point, dipole correction) then relaxed it for up to 12 steps, towards 0.12 eV/Å. Atoms tagged 0 stayed where the potentials put them, and those tagged 2 moved as one body. The undoped stacks' and crystalline oxides' values were calculated beforehand in the DFT code, with the same PAW files. A threshold shift is the vacuum step of a blank, which is the same stack with a layer of HfO₂, less this stack's. In trials with P alone, at eight cations a cell, no chain of bonds joined the silica to the hafnia in 3 of 16 cells. The shift of such a cell is that of two separate faces with the oxide between them, and not of a bonded gate stack. The blank's layer has as many cations as this one. What HSE06 adds to the blank is taken from a blank with eight. No cell was tested for whether bonds still join the silica to the hafnia.", "check_against_measurements": "At this dose the method failed its check. With La, Al and Y, mean shifts from the blank were 0.165 V off, where predicting no shift gives 0.166, though the three came out in the measured order. From the stack with no layer, which wasn't the check's zero, they were 0.05 V off. The measured values were interpolated or scaled from other doses, and the other elements and quantities are unchecked at this one. No measured shift was compared for Be. No measured shift was compared for P.", "limits": "There is no silicon channel, gate metal or fixed charge, and the layer was put at the interface by hand. The potentials have no explicit long-range electrostatics. PET-MAD's energies favour large dipoles more than r²SCAN's do, so it probably exaggerates differences between layers. The slab's free faces can set its gap. The melt's height is fixed by an assumed volume for each oxide, which the added thickness mostly repeats.", "note": "This is one small glass. Its step scatters from glass to glass by 0.6 to 1.2 V, depending on the layer, so only the mean of many is a prediction. A state's shares are as the DFT code divides it among the atoms, and another division would give other shares.", "zero_of_the_shifts": "The blank only adds HfO₂ to HfO₂, which should shift nothing, yet its vacuum step lies 0.21 ± 0.05 V from that of the stack with no layer, for an unknown cause. So the zero of these shifts is unsure by about that much, and those from the blank were mostly more negative than the measured ones. This layer's mean shift is negative from the blank and positive from the stack with no layer, so the calculation doesn't show which way it moves a threshold.", "threshold_shift_of_all_cells_V": {"mean": -0.17, "standard_error": 0.089, "cells": 127, "mean_from_the_stack_with_no_layer": 0.041}, "r2SCAN": {"vacuum_step_hafnia_less_silica_eV": -2.156, "slab_gap_eV": 3.976, "highest_filled_state_shares": {"O": 0.94, "Si": 0.04, "Hf": 0.0, "P": 0.0, "Be": 0.02}, "lowest_empty_state_shares": {"O": 0.39, "Si": 0.0, "Hf": 0.61, "P": 0.0, "Be": 0.0}, "threshold_shift_V": 1.831, "largest_force_left_eV_per_angstrom": 0.092, "dopants": {"Be": {"effective_coordination_number": 3.27, "oxygen_bond_angstrom": 1.606, "share_of_its_oxygens_on_Si": 0.83, "share_of_its_oxygens_on_Hf": 0.33}, "P": {"effective_coordination_number": 3.98, "oxygen_bond_angstrom": 1.535, "share_of_its_oxygens_on_Si": 0.25, "share_of_its_oxygens_on_Hf": 0.62}}, "Si_O_Si_bridges": 42, "oxygens_on_one_Si": 12, "O_O_bonds": 0}, "structure_from_the_learned_potentials": {"cell_angstrom": [10.5, 10.5, 28.0], "elements": "O Si O O O O Si O O O Si O O O Si O O Si O Si O Si O O O Si O Si Si O Si Si O O O O Si O O O O O Si O O O O O Si Si Si Si O O O O O O O O Si O O Si Si Si O O Si O Si O Hf O O O Hf Hf Hf O O O Hf Hf O O O Hf Hf O O Hf O O O O Hf O O Hf Hf Hf O O O O O O Hf O Hf O O O O O Hf O Hf Hf O Hf O Hf O O O O O O Hf O Hf O O O O O Hf Hf O O O O O O O O P O Be P Be O O", "tags": "10101111011001011011101010001011110111000010000100101010010000010110110022222221112212211212111112211222112221112121212121212121221122121211121111111111111", "positions_angstrom": [[4.683, 3.246, 14.643], [9.276, 6.598, 8.8], [0.984, 2.105, 10.904], [2.996, 5.014, 5.083], [7.227, 3.935, 14.228], [6.937, 9.021, 15.793], [8.072, 7.795, 15.548], [0.296, 2.163, 15.77], [1.563, 6.036, 6.814], [9.057, 6.203, 10.354], [0.255, 3.458, 14.738], [9.256, 2.443, 7.367], [2.486, 1.594, 8.807], [0.405, 6.893, 14.951], [8.118, 1.306, 7.256], [6.138, 1.866, 12.936], [3.332, 6.608, 15.167], [5.619, 5.34, 8.354], [5.166, 0.992, 10.348], [4.681, 9.933, 10.096], [7.682, 6.441, 14.761], [3.418, 9.474, 7.337], [1.756, 0.543, 16.898], [8.483, 7.932, 8.281], [6.513, 9.671, 12.746], [4.455, 5.193, 5.786], [5.246, 6.572, 5.423], [1.819, 4.564, 6.15], [5.892, 3.355, 13.504], [4.248, 5.209, 7.443], [5.442, 8.507, 12.401], [1.666, 2.756, 9.627], [3.539, 5.873, 11.71], [0.9, 5.366, 11.567], [0.328, 7.123, 8.746], [5.933, 7.088, 11.773], [7.207, 0.674, 12.634], [2.665, 3.978, 10.115], [0.644, 3.569, 8.654], [4.739, 2.2, 7.5], [10.146, 8.079, 6.372], [4.772, 8.794, 6.761], [9.977, 6.165, 11.705], [6.522, 4.073, 7.834], [7.016, 1.912, 6.222], [3.622, 9.763, 8.939], [6.17, 6.789, 7.881], [6.235, 9.499, 9.661], [5.922, 2.996, 6.744], [5.887, 7.631, 6.508], [6.711, 0.564, 9.919], [8.675, 8.676, 6.856], [7.744, 0.8, 11.121], [8.685, 10.321, 6.904], [1.726, 4.177, 14.979], [0.257, 4.085, 6.047], [2.465, 3.141, 6.671], [9.026, 5.384, 12.778], [2.119, 8.528, 7.19], [7.323, 1.287, 8.671], [10.026, 3.853, 7.5], [3.101, 0.407, 6.604], [5.366, 3.873, 5.484], [5.141, 5.696, 11.454], [0.922, 7.451, 7.253], [8.384, 5.067, 14.216], [5.569, 4.432, 12.356], [9.201, 5.213, 7.901], [2.403, 4.723, 11.528], [5.447, 5.307, 9.928], [3.167, 1.871, 7.352], [7.318, 8.254, 6.018], [9.677, 2.423, 21.388], [8.322, 9.426, 22.848], [3.072, 5.922, 22.858], [8.322, 5.922, 22.85], [9.69, 5.921, 21.381], [7.021, 4.17, 22.487], [9.69, 9.424, 21.379], [1.333, 4.884, 17.782], [4.602, 0.783, 17.253], [4.016, 4.094, 17.219], [1.775, 7.672, 22.488], [7.027, 7.673, 22.479], [8.702, 7.366, 16.946], [8.264, 0.686, 20.898], [5.872, 2.425, 22.916], [10.397, 0.743, 18.598], [8.27, 7.816, 18.822], [3.014, 4.165, 20.907], [9.514, 5.877, 19.261], [1.767, 0.674, 22.495], [6.685, 3.806, 17.594], [3.996, 9.294, 18.966], [7.019, 5.966, 18.996], [9.551, 9.384, 19.289], [5.363, 9.184, 17.221], [0.62, 2.423, 22.917], [5.543, 4.17, 21.103], [5.359, 2.539, 16.583], [2.687, 3.961, 18.811], [4.438, 5.923, 21.386], [0.294, 4.17, 21.105], [5.882, 5.928, 22.908], [9.407, 2.53, 19.172], [1.604, 2.183, 18.832], [3.026, 7.675, 20.904], [5.542, 0.677, 21.103], [4.426, 2.424, 21.395], [9.043, 8.796, 14.705], [3.1, 0.802, 18.674], [1.882, 7.524, 17.342], [5.883, 9.421, 22.909], [0.713, 10.44, 14.679], [5.553, 7.674, 21.092], [6.785, 9.037, 18.56], [7.02, 0.676, 22.487], [6.8, 1.44, 15.885], [4.437, 9.424, 21.387], [0.409, 8.484, 13.876], [3.063, 2.426, 22.876], [2.287, 8.193, 19.036], [8.264, 4.164, 20.899], [8.356, 4.324, 18.865], [0.63, 5.926, 22.912], [1.504, 9.951, 19.114], [3.071, 9.426, 22.859], [4.172, 2.43, 19.282], [0.294, 0.677, 21.104], [3.013, 0.686, 20.909], [5.389, 5.546, 17.927], [9.369, 0.382, 17.033], [1.769, 4.17, 22.494], [8.314, 2.425, 22.867], [5.312, 7.213, 17.016], [0.304, 7.673, 21.095], [0.043, 2.892, 13.29], [8.277, 7.675, 20.894], [8.23, 0.178, 15.486], [1.65, 5.954, 16.119], [3.945, 5.81, 19.268], [0.63, 9.42, 22.911], [2.513, 3.517, 12.658], [8.439, 0.778, 13.636], [9.551, 4.46, 15.225], [4.279, 9.137, 11.45], [10.306, 7.671, 12.202], [2.548, 1.701, 14.751], [3.572, 8.043, 14.68], [4.865, 7.992, 13.83], [2.932, 3.22, 14.227], [1.391, 1.037, 15.489], [1.114, 2.655, 12.278], [3.814, 9.059, 15.779], [2.436, 8.474, 13.76]]}, "structure_after_r2SCAN": {"cell_angstrom": [10.5, 10.5, 28.0], "elements": "O Si O O O O Si O O O Si O O O Si O O Si O Si O Si O O O Si O Si Si O Si Si O O O O Si O O O O O Si O O O O O Si Si Si Si O O O O O O O O Si O O Si Si Si O O Si O Si O Hf O O O Hf Hf Hf O O O Hf Hf O O O Hf Hf O O Hf O O O O Hf O O Hf Hf Hf O O O O O O Hf O Hf O O O O O Hf O Hf Hf O Hf O Hf O O O O O O Hf O Hf O O O O O Hf Hf O O O O O O O O P O Be P Be O O", "tags": "10101111011001011011101010001011110111000010000100101010010000010110110022222221112212211212111112211222112221112121212121212121221122121211121111111111111", "positions_angstrom": [[4.514, 3.235, 14.701], [9.276, 6.598, 8.8], [0.923, 2.089, 10.9], [2.996, 5.014, 5.083], [7.078, 3.905, 14.287], [6.65, 8.888, 16.009], [7.834, 7.7, 15.782], [0.179, 2.086, 15.837], [1.563, 6.036, 6.814], [9.045, 6.224, 10.365], [0.119, 3.358, 14.774], [9.256, 2.443, 7.367], [2.486, 1.594, 8.807], [0.249, 6.852, 15.157], [8.118, 1.306, 7.256], [5.993, 1.807, 13.04], [3.148, 6.52, 15.207], [5.619, 5.34, 8.354], [5.147, 0.983, 10.353], [4.693, 9.917, 10.086], [7.577, 6.389, 14.874], [3.418, 9.474, 7.337], [1.703, 0.474, 16.95], [8.483, 7.932, 8.281], [6.396, 9.601, 12.82], [4.455, 5.193, 5.786], [5.246, 6.572, 5.423], [1.819, 4.564, 6.15], [5.742, 3.314, 13.571], [4.248, 5.209, 7.443], [5.331, 8.438, 12.431], [1.638, 2.737, 9.637], [3.465, 5.84, 11.738], [0.807, 5.38, 11.665], [0.328, 7.123, 8.746], [5.857, 7.014, 11.845], [7.064, 0.618, 12.727], [2.593, 3.971, 10.174], [0.644, 3.569, 8.654], [4.739, 2.2, 7.5], [10.146, 8.079, 6.372], [4.772, 8.794, 6.761], [9.862, 6.153, 11.779], [6.522, 4.073, 7.834], [7.016, 1.912, 6.222], [3.622, 9.763, 8.939], [6.17, 6.789, 7.881], [6.254, 9.51, 9.666], [5.922, 2.996, 6.744], [5.887, 7.631, 6.508], [6.706, 0.581, 9.943], [8.675, 8.676, 6.856], [7.654, 0.796, 11.229], [8.685, 10.321, 6.904], [1.572, 4.108, 15.035], [0.257, 4.085, 6.047], [2.465, 3.141, 6.671], [8.874, 5.341, 12.809], [2.119, 8.528, 7.19], [7.323, 1.287, 8.671], [10.026, 3.853, 7.5], [3.101, 0.407, 6.604], [5.366, 3.873, 5.484], [5.062, 5.634, 11.47], [0.922, 7.451, 7.253], [8.25, 5.024, 14.26], [5.454, 4.35, 12.37], [9.201, 5.213, 7.901], [2.303, 4.71, 11.583], [5.405, 5.295, 9.934], [3.167, 1.871, 7.352], [7.318, 8.254, 6.018], [9.043, 2.261, 21.652], [7.688, 9.265, 23.113], [2.438, 5.76, 23.123], [7.688, 5.76, 23.114], [9.056, 5.76, 21.646], [6.386, 4.008, 22.752], [9.056, 9.262, 21.644], [0.935, 4.799, 17.891], [4.297, 0.682, 17.548], [3.538, 3.911, 17.414], [1.141, 7.51, 22.752], [6.393, 7.511, 22.744], [8.308, 7.217, 17.225], [7.63, 0.525, 21.162], [5.238, 2.263, 23.18], [9.839, 0.605, 18.937], [7.738, 7.633, 19.078], [2.38, 4.003, 21.171], [8.954, 5.686, 19.529], [1.133, 0.513, 22.76], [6.198, 3.66, 17.774], [3.507, 9.175, 19.208], [6.464, 5.788, 19.258], [8.988, 9.228, 19.547], [4.983, 9.083, 17.383], [-0.014, 2.261, 23.182], [4.909, 4.008, 21.368], [4.964, 2.393, 16.682], [2.154, 3.798, 19.015], [3.804, 5.761, 21.65], [-0.34, 4.008, 21.369], [5.248, 5.766, 23.172], [8.824, 2.37, 19.476], [1.042, 1.996, 18.998], [2.392, 7.513, 21.168], [4.908, 0.515, 21.368], [3.791, 2.262, 21.659], [8.865, 8.736, 15.053], [2.621, 0.651, 18.831], [1.809, 7.364, 17.489], [5.249, 9.259, 23.174], [0.615, 10.372, 14.774], [4.918, 7.512, 21.356], [6.32, 8.902, 18.791], [6.386, 0.514, 22.751], [6.423, 1.295, 16.028], [3.803, 9.262, 21.652], [0.192, 8.435, 14.068], [2.429, 2.264, 23.14], [1.84, 8.052, 19.214], [7.63, 4.002, 21.164], [7.782, 4.151, 19.132], [-0.004, 5.764, 23.176], [0.975, 9.791, 19.168], [2.437, 9.264, 23.124], [3.577, 2.287, 19.558], [-0.34, 0.515, 21.369], [2.378, 0.524, 21.173], [4.859, 5.4, 18.155], [9.064, 0.406, 17.211], [1.135, 4.008, 22.759], [7.68, 2.263, 23.131], [4.849, 7.099, 17.307], [-0.33, 7.512, 21.359], [-0.053, 2.768, 13.329], [7.643, 7.513, 21.158], [7.926, 0.091, 15.663], [1.481, 5.826, 16.235], [3.413, 5.621, 19.512], [-0.004, 9.258, 23.175], [2.39, 3.493, 12.704], [8.229, 0.68, 13.825], [9.418, 4.371, 15.228], [4.252, 9.088, 11.408], [10.109, 7.64, 12.383], [2.452, 1.657, 14.846], [3.373, 7.947, 14.695], [4.653, 7.937, 13.824], [2.781, 3.176, 14.269], [1.288, 0.978, 15.578], [1.016, 2.607, 12.293], [3.628, 8.972, 15.79], [2.208, 8.365, 13.806]]}, "run_times": ["melt and quench of 2 cells with the learned potential PET-MAD, 64 runs (155 atoms): 3,953 to 5,178 s each on 4 vCPUs (AMD EPYC).", "r²SCAN relaxation, 128 runs (155 atoms): 99 to 904 s each on 16 vCPUs (AMD EPYC, Intel Xeon).", "HSE06 single point, 3 runs (155 atoms): 358 to 512 s each on 16 vCPUs (AMD EPYC)."]}